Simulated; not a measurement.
{"step": "SiHCl3* → SiHCl2* + Cl*", "covered_by": "Ru*, 16 in the cell, or 16.5 a nm²", "face": "CsCl-type RuSi(110)", "about": "Part of a network of reactions for the thermal atomic layer deposition of RuSi on itself. The slab was cut from the crystal at rev-vdW-DF2's lattice (a = 2.931 Å), and is 6.3 Å thick, with its lowest 50% of atoms held and Ru and Si outermost. In rev-vdW-DF2 it had the lowest surface energy of 8 endings of 5 low-index faces that aren't polar, each in its smallest cell, at chemical potentials midway between those of the film's equilibria with its two neighbouring solids. In rev-vdW-DF2's tests of this slab with Cl, CO and an adatom, a finer k-mesh than the energies' moved an energy of adsorption by up to 0.03 eV (1.5%), a wider cell (where the site was the same) by 0.02 eV (1.1%), and more held layers by 0.04 eV (2.2%), where the percentages are of those energies' mean size. The film is taken to be this form of the crystal, though it may grow in another, or be amorphous.", "method": "Plane-wave PAW DFT in our DFT code. rev-vdW-DF2 made the structures and vibrations, from starts that learned potentials proposed, and r²SCAN+rVV10, optB88-vdW and RPBE are single points on those structures. optB88-vdW is close kin to rev-vdW-DF2, so their agreement shows little. RPBE has no dispersion, so it binds large fragments too weakly, to the slab and to each other. A star marks what is adsorbed. Energies are electronic, with no zero-point energy unless they say so. PET-MAD ran with D3 dispersion. The slab is Ru32Si32, with its lowest 32 atoms held, in a cell of 0.97 nm² by 27.5 Å, with a dipole correction. Its k-mesh is 2×2 shifted for structures and 3×3 for energies, which are extrapolated from a Gaussian smearing of 0.2 eV. Each energy had a search for lower electronic states. rev-vdW-DF2's also tested for a magnet, and the other methods have spin only where it found one. But r²SCAN+rVV10, which favours magnets, was tried with spin on this layer in any case. In a bond or a structure the slab's atoms are marked (s) and the layer's (l), and z is from the slab's highest atom under the layer alone. Atoms count as bonded within 1.22 times the sum of their covalent radii plus 0.1 Å, and hollows of different stacking aren't told apart. Wavenumbers are with the slab held still, so by the reduced mass the stretch of a bond to one of its atoms is too low, by up to about half where that atom is much the lighter. The layer is held still too, so the stretch of a heavy atom's bond to one of its light atoms can be several times too low. The layer serves as the surface. Its atoms stay near their places in the lowest arrangement found in which all touch the slab, and none of the slab's moves by over about 1.8 Å. Each energy is taken against that layer alone. Whatever the equation names is added to the whole layer. Whether such a layer would form, or last at a process's temperature, isn't tested here. Each reactant and product is at its lowest found, in a cell of its own with the whole layer. But SiHCl3* was sought by landing the free molecule, so a lower form may lie behind a barrier. A path may pass through such a form, and the values still count from the given one.", "the_layer_alone_in_rev-vdW-DF2": {"copies_by_their_bonds": {"Ru to 2 Ru and 2 Si": 8, "Ru to 2 Ru": 8}, "contacts_of_bonding_length_between_copies": {"Ru–Ru": 44}}, "search": "The learned potential PET-MAD began 18 scans and 40 guesses with the bonds half made, and refined the lowest. DFT tried 3 of its lowest paths, and a lower one may exist. Moves between sites are taken to be faster than the step.", "known_errors": ["Against 15 barriers of small molecules on Ru, Rh, Ir and NiAl, derived from measurements (three are those of functionals that match molecular beams, one of them RPBE), the mean absolute error was 0.41 eV (46% of the mean size) in rev-vdW-DF2, 0.50 (55%) in r²SCAN+rVV10, 0.35 (39%) in optB88-vdW and 0.16 (18%) in RPBE. On average rev-vdW-DF2 put the 7 from the gas 0.56 eV (77%) too low, the 5 splittings on the surface 0.29 eV (31%) too low and the 3 recombinations 0.28 eV (22%) too high. In rev-vdW-DF2, 29 differences between them of over 0.2 eV (0.87 on average) were 58% off, and 86% had the right sign. So rev-vdW-DF2 missed our pass mark (0.2 eV and 25%, with differences under 50% off and 85% right in sign). RPBE met it. Trends between faces are barely tested. No measured case had a halogen, a precursor or a large ligand, or was on Mo or a silicide.", "That check is of clean faces. Among spectators only two values were checked, water's binding among O on Ru and CO's barrier to burning among O on Rh (with 0.44 of a layer, against the measured 0.5), and the mean absolute error was 0.18 eV (20% of the mean size) in rev-vdW-DF2, 0.33 (37%) in r²SCAN+rVV10, 0.18 (21%) in optB88-vdW and 0.27 (30%) in RPBE. These are too few for a pass.", "A lower arrangement may exist. A fragment that is no step's reactant has seldom had such a start.", "Of 161 random states and tops on covered faces, a search twice as long from another seed found one lower by over 0.1 eV for 29 (18%), by 1.12 eV at most, and only a higher one for 25. It found one for 1 of the 2 that had none.", "In 14 random cases with no spin in the narrower cells, VASP's r²SCAN+rVV10 gave the saddles' heights over their two ends within 0.008 eV of this program's on average (1.0% of their mean size), and 0.04 eV at worst."], "outcome": "The top is a saddle that was converged on DFT's forces, with a negative curvature along its mode. DFT relaxations from its two sides gave the structures before and after it. Those could stop at 0.05 eV/Å, so either may be a shelf and no true minimum. The saddle's mode hardly changes the reacting Cl–Si distance, so it's mainly another motion, such as a turn, a slide or an approach to the slab.", "top_above_the_reactants_eV": {"covered": {"rev-vdW-DF2": 0.11, "r²SCAN+rVV10": 0.08, "optB88-vdW": 0.1, "RPBE": 0.19, "range": "0.11 eV, 92% of their mean size (0.03 eV without RPBE)"}}, "top_above_the_free_molecule_eV": {"covered": {"rev-vdW-DF2": -0.61, "r²SCAN+rVV10": -1.04, "optB88-vdW": -0.65, "RPBE": 0.56, "range": "1.60 eV, 224% of their mean size (0.43 eV without RPBE)", "signs": "differ, but only by RPBE's"}, "clean": {"rev-vdW-DF2": 0.23, "r²SCAN+rVV10": 0.17, "optB88-vdW": 0.23, "RPBE": 1.49}}, "top_above_the_products_eV": {"covered": {"rev-vdW-DF2": 2.66, "r²SCAN+rVV10": 3.04, "optB88-vdW": 2.54, "RPBE": 2.41, "range": "0.63 eV, 24% of their mean size (0.50 eV without RPBE)"}, "clean": {"rev-vdW-DF2": 1.68, "r²SCAN+rVV10": 1.71, "optB88-vdW": 1.58, "RPBE": 1.83}}, "reaction_energy_eV": {"covered": {"rev-vdW-DF2": -2.54, "r²SCAN+rVV10": -2.96, "optB88-vdW": -2.45, "RPBE": -2.23, "range": "0.73 eV, 29% of their mean size (0.51 eV without RPBE)", "signs": "agree"}}, "rise_of_the_top_from_the_clean_face_eV": {"rev-vdW-DF2": -0.84, "r²SCAN+rVV10": -1.2, "optB88-vdW": -0.88, "RPBE": -0.94, "range": "0.36 eV, 37% of their mean size (0.36 eV without RPBE)", "signs": "agree"}, "rates": {"about": "By transition-state theory, at kT/h over the highest in free energy of the top and the two sides, with no tunnelling, diffusion or count of equivalent paths. Where two fragments meet, a constant is per site, and is to be multiplied by both coverages. The adsorbate's atoms vibrate harmonically on a rigid slab, with imaginary modes and those under 50 cm⁻¹ raised to that, which understates the entropy of what is loosely bound. They leave out the layer's own vibrations and the entropy of its arrangements.", "°C": [200, 300, 400], "forward": {"rev-vdW-DF2_zero_point_change_to_the_top_eV": -0.01, "rev-vdW-DF2_prefactor_over_the_top_at_300_°C_per_s": "2.8e+12", "log10_rate_constant_per_s": {"rev-vdW-DF2": [11.3, 11.5, 11.7], "r²SCAN+rVV10": [11.6, 11.8, 11.9], "optB88-vdW": [11.5, 11.6, 11.8], "RPBE": [10.5, 10.9, 11.1], "range": [1.1, 0.9, 0.8], "range_without_RPBE": [0.3, 0.3, 0.2]}}, "backward": {"rev-vdW-DF2_zero_point_change_to_the_top_eV": 0.02, "rev-vdW-DF2_prefactor_over_the_top_at_300_°C_per_s": "7.3e+12", "log10_rate_constant_per_s": {"rev-vdW-DF2": [-15.7, -10.7, -7.2], "r²SCAN+rVV10": [-19.8, -14.1, -10.1], "optB88-vdW": [-14.5, -9.7, -6.4], "RPBE": [-13.1, -8.5, -5.4], "range": [6.7, 5.6, 4.7], "range_without_RPBE": [5.3, 4.4, 3.7]}}, "from_the_gas": {"about": "Of an ideal gas that is trapped at every collision, and then either leaves or takes this step, on 15 sites a nm².", "collisions_per_site_and_s_at_10_Pa": [6900.0, 6300.0, 5800.0], "log10_chance_per_collision": {"rev-vdW-DF2": [0.0, 0.0, -0.2], "r²SCAN+rVV10": [0.0, 0.0, 0.0], "optB88-vdW": [0.0, 0.0, -0.1], "RPBE": [-10.5, -9.3, -8.4], "range": [10.5, 9.3, 8.4], "range_without_RPBE": [0.0, 0.0, 0.2]}}}, "in_rev-vdW-DF2": {"apart": {"SiHCl3*": "Cl to 1 Ru (×2)", "Cl*": "Cl to 2 Ru", "SiHCl2*": "Cl to 1 Ru (×2); Si to 2 Ru"}, "along_the_path": {"before": {"eV_against_the_top_on_the_structures_mesh": -0.08, "parting_Cl1–Si2_Å": 2.08, "bonded": "Cl to 1 Ru (×2)"}, "top": {"eV_against_the_top_on_the_structures_mesh": 0.0, "parting_Cl1–Si2_Å": 2.09, "bonded": "Cl to 1 Ru (×2)"}, "after": {"eV_against_the_top_on_the_structures_mesh": -2.94, "parting_Cl1–Si2_Å": 3.44, "bonded": "Cl to 3 Ru; Si to 3 Ru; Cl to 1 Ru (×2)"}}, "at_the_top": {"bonds_to_the_slab_Å": {"Cl1–Ru(l)": [2.49], "Cl4–Ru(l)": [2.49]}, "own_bonds_Å": {"Cl1–Si2": 2.09, "Si2–H3": 1.48, "Si2–Cl4": 2.1, "Si2–Cl5": 2.04}, "bader_charge_e": -0.03, "bader_charges_e": {"Cl1": -0.7, "Si2": 2.71, "H3": -0.61, "Cl4": -0.69, "Cl5": -0.73}, "work_function_eV": {"the_layer_alone": 5.37, "with_it": 4.38}, "wavenumbers_cm-1": "109i 31 40 53 83 133 136 157 169 392 501 559 762 773 2205", "structure_Å": "Cl1 0.00 0.00 4.88; Si2 -1.86 -0.72 5.51; H3 -1.67 -0.96 6.96; Cl4 -2.30 -2.65 4.81; Cl5 -3.38 0.62 5.31; Ru(l) -0.84 -0.24 2.55; Ru(l) -2.31 -2.33 2.34"}}, "notes": ["SiHCl3* is taken as it lands from the gas, with no full bond from its Si to the slab. A form with one may be much lower, and may be the one in which it lands on another face.", "On the clean face, the reactants are still whole on both sides of the saddle, so it only changes how they're bound.", "Past the top further bonds part, to give SiHCl* + 2 Cl*, so the path doesn't end at the equation's products.", "In RPBE the reactant lies above the free molecule at this structure, so barriers and rates from that state mean little there."], "doubts": ["Some of these results are doubtful; see the notes after them."], "notes_on_the_results": {"doubts": ["SiHCl3* had the program's warning on its electronic state: changed order.", "In rev-vdW-DF2 2 of 5 starts of SiHCl3* didn't stay as they were. The lowest of those became SiCl2* + Cl* + H*, 2.80 eV below the given state, which may be short-lived.", "On PET-MAD 62 of 112 starts of SiHCl3* broke up, so it may split as it lands. Its state is only the lowest that stayed whole.", "Cl* moves distant atoms of the slab or the layer by up to 0.45 Å, so its energy may include a change of the face itself.", "Cl* had the program's warning on its electronic state: changed order, unconfirmed state.", "SiHCl2* moves distant atoms of the slab or the layer by up to 0.45 Å, so its energy may include a change of the face itself.", "SiHCl2* had the program's warning on its electronic state: changed order.", "In rev-vdW-DF2 4 of 5 starts of SiHCl2* didn't stay as they were. The lowest of those became SiH* + 2 Cl*, 1.96 eV below the given state, which may be short-lived.", "The top had the program's warning on its electronic state: changed order, unconfirmed state.", "The layer alone has a moment in r²SCAN+rVV10 that differs from rev-vdW-DF2's by over 2 μB, so that energy may include the slab's own magnetism.", "The layer alone had the program's warning on its electronic state: lower energy magnetic state, saddle point, unconfirmed state."]}, "run_times": ["a search for a fragment's layers with the learned potential PET-MAD (84 atoms): 1,444 s on 16 vCPUs (AMD EPYC).", "anneals by molecular dynamics, and relaxations with a learned potential, and not DFT (80 atoms): 125 s on one shared H100.", "relaxations with a learned potential, and not DFT (80 atoms): 1 s on one shared H100.", "rev-vdW-DF2 relaxation of a slab in our DFT code, 5 runs (80 atoms): 133 to 271 s each on 16 vCPUs (AMD EPYC, Intel Xeon).", "rev-vdW-DF2 single point on a slab in our DFT code, with a search for lower electronic states, 4 runs (80 to 85 atoms): 50 to 416 s each on 16 vCPUs (AMD EPYC, Intel Xeon).", "a search for a fragment's poses with the learned potential PET-MAD (85 atoms): 577 s on 16 vCPUs (AMD EPYC).", "a search for a step's saddles with the learned potential PET-MAD (85 atoms): 1,260 s on 16 vCPUs (AMD EPYC).", "rev-vdW-DF2 search for a saddle and its ends in our DFT code, with the learned potential PET-MAD choosing the steps (85 atoms): 1,810 s on 16 vCPUs (AMD EPYC).", "r²SCAN+rVV10 single point on a slab in our DFT code, with a search for lower electronic states, 4 runs (80 to 85 atoms): 155 to 3,068 s each on 16 vCPUs (AMD EPYC, Intel Xeon).", "optB88-vdW single point on a slab in our DFT code, with a search for lower electronic states, 2 runs (80 to 85 atoms): 50 to 60 s each on 16 vCPUs (AMD EPYC).", "RPBE single point on a slab in our DFT code, with a search for lower electronic states, 2 runs (80 to 85 atoms): 35 to 41 s each on 16 vCPUs (AMD EPYC).", "rev-vdW-DF2 force constants of an adsorbate by finite differences in our DFT code (85 atoms): 915 s on 16 vCPUs (Intel Xeon)."]}